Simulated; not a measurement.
{"formula": "Na3Mn2InSe6", "space_group": "C2/m", "property": "band gap", "method": {"name": "HSE06, without phonons or spin–orbit coupling", "program": "dft", "known_error": "In our tests HSE06 and r²SCAN disagreed on which magnets are half-metals, as on Co₂MnSi and Co₂FeSi, and we have no test of one spin's gap against measurement."}, "notes": ["HSE06 exaggerates a metal's splitting of the spins, and can make a half-metal of one that really has no such gap, or no moments.", "The calculation keeps the crystal's symmetry, so it could miss a gap that needs orbitals or charges to order, or atoms to pair.", "The remaining notes are on the crystal's structure and ground state.", "Without a U, r²SCAN can turn an insulating sulfide or selenide with moments into a metal, as r²SCAN did GaV₄S₈ in our tests, though most such metals had no gap in HSE06 either.", "r²SCAN can give a metal moments that are too large, or that the real one lacks, and can choose the wrong order."], "structure": {"cell": {"a": 6.685, "b": 11.582, "c": 7.279, "beta": 107.89}, "sites": [["Na", "2a", 0, 0, 0], ["Na", "4g", 0, 0.3365, 0], ["Mn", "4h", 0, 0.1668, 0.5], ["In", "2d", 0, 0.5, 0.5], ["Se", "4i", 0.2243, 0, 0.7124], ["Se", "8j", 0.2448, 0.3267, 0.7121]], "relaxed_in": "r²SCAN", "starting_structure": "a calculated one from the Alexandria database"}, "values": {"band_gap_eV": 0.0, "gap_of_one_spin_eV": 2.46}, "ground_state": {"method": "r²SCAN", "program": "dft", "energy_above_hull_meV_per_atom": 17, "band_gap_eV": 0.0, "magnetic_order": "ferromagnetic"}, "notes_on_the_results": {"notes": ["It is a half-metal in HSE06: the minority spin has a gap of 2.46 eV, with the Fermi level about 0.7 eV above the gap's lower edge.", "In r²SCAN it is a half-metal too."]}, "run_times": {"this_property": ["HSE06 single point with band energies (12 atoms, 4×4×4 k-mesh, bands at 12 k-points, spin-polarised): 3.4 min on 16 vCPUs (Intel Xeon).", "HSE06 single point with band energies (12 atoms, 4×4×4 k-mesh, bands at 12 k-points, spin-polarised): 89 s on 32 vCPUs (Intel Xeon).", "PBEsol+U single point, 2 runs (12 atoms, 12 k-points, spin-polarised): 8 to 9 s each on 4 vCPUs (Intel Xeon).", "PBEsol+U search for the lowest filling of the orbitals (12 atoms, 12 k-points, spin-polarised, light settings): 15 s on 4 vCPUs (Intel Xeon).", "Together these used 1.7 vCPU-hours."]}}